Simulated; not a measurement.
{"formula": "CsPuVCl6", "space_group": "P312", "property": "relaxed structure and formation energy", "method": {"name": "r²SCAN+U+rVV10 (U = 1 eV on V)", "program": "dft", "known_error": "On oxides and halides with a U in our tests, it missed measured formation enthalpies by 0.03 eV per atom and volumes by 2% on average."}, "notes": ["A learned potential took the relaxation's first steps, and DFT finished it. No distortion of lower symmetry was looked for, except any that an order of spins or orbitals brings, so the crystal may be unstable against one.", "The hull is built from a list of measured and predicted phases of these elements, in the same method. Most of those were relaxed by a learned potential and then loosely by DFT, which in a few left the potential's cell as it was.", "The energies of the metals with a U, and of O₂, F₂ and Cl₂, each have a shift that is fitted to measured formation enthalpies.", "The density takes Pu's mass number as 244.", "Our list of phases has no other structure of this formula, so none was compared.", "A partly filled 5f shell has several states in r²SCAN, and a calculation can end in one that is up to 0.1 eV per atom above the lowest, with another gap and another ranking of the magnetic orders.", "The moments on plutonium are the spins alone, without the orbital moment, which opposes the spin and is usually as large or larger. The real moments on plutonium, and their order, may be quite different, or they may vanish. With five 5f electrons plutonium's real moment is about 1 μB at most, and with six it is zero, so a larger spin here doesn't mean a larger real moment.", "Plutonium has no stable isotope, so this crystal is radioactive.", "r²SCAN+U+rVV10 can choose the wrong magnetic order, or give one to a crystal that really has none."], "caution": "Some of these results are doubtful; see the notes after them.", "structure": {"cell": {"a": 6.723, "c": 7.773}, "sites": [["Cs", "1a", 0, 0, 0], ["Pu", "1d", "1/3", "2/3", 0.5], ["V", "1f", "2/3", "1/3", 0.5], ["Cl", "6l", 0.3741, 0.025, 0.3098]], "relaxed_in": "r²SCAN+U+rVV10 (U = 1 eV on V)", "before_relaxation": {"source": "a calculated one from the Alexandria database", "space_group": "P312", "cell": {"a": 6.79, "c": 7.862}, "sites": [["Cs", "1a", 0, 0, 0], ["Pu", "1d", "1/3", "2/3", 0.5], ["V", "1f", "2/3", "1/3", 0.5], ["Cl", "6l", 0.3823, 0.0311, 0.3126]]}}, "values": {"formation_energy_eV_per_atom": -2.1, "energy_above_hull_meV_per_atom": 80, "band_gap_eV": 1.09, "gap_is_direct": false, "least_direct_gap_eV": 1.11, "density_g_per_cm3": 3.5, "volume_Å3_per_atom": 33.81, "magnetic_order": "ferrimagnetic", "kind_of_order_is_decided_in_this_method": false, "net_moment_μB_per_formula_unit": 2.0, "dimensions_of_bonding": 3, "is_polar": false, "nearest_neighbours_Å": {"V–Cl": 2.51, "Pu–Cl": 2.72, "Cs–Cl": 3.42}, "neighbours": {"Cs": "6 Cl at 3.42 Å [CsCl₆ octahedron, angles 76 to 107°]", "Pu": "6 Cl at 2.72 Å [PuCl₆ octahedron, angles 80 to 94°]", "V": "6 Cl at 2.51 Å [VCl₆ octahedron]", "Cl": "1 V at 2.51 Å, 1 Pu at 2.72 Å and 1 Cs at 3.42 Å"}, "shortest_distances_of_other_pairs_Å": {"Pu–V": 3.88}, "lowest_mixture_of_other_formulas": [{"formula": "CsVCl3", "space_group": "P6_3/mmc", "share_of_atoms": 0.556, "formation_energy_eV_per_atom": -1.98, "structure_is_from": "the Materials Project"}, {"formula": "PuCl3", "space_group": "P6_3/m", "share_of_atoms": 0.444, "formation_energy_eV_per_atom": -2.43, "structure_is_from": "the Materials Project"}], "energy_above_that_mixture_meV_per_atom": 80}, "notes_on_the_results": {"notes": ["The lowest orders lie so close that the rougher and the final runs rank them differently, so the kind of order isn't decided.", "Through its 6 Cl, Pu shares edges with 3 V. Through its 6 Cl, V shares edges with 3 Pu. That count leaves out Cs.", "The formation energy is relative to bcc Cs, distorted δ-Pu (not its usual form, antiferromagnetic in r²SCAN+rVV10, unlike the real metal), V's fitted energy and Cl₂'s fitted energy.", "A distortion to a lower symmetry strains the crystal by up to 0.5% and shifts atoms by up to 0.03 Å, which is averaged out in the structure that is given.", "Occupations of the d shells' natural orbitals, out of 1 for each spin, with U = 1 eV on V: V, majority 0.99 × 2, 0.98, 0.15 × 2 and minority 0.13 × 2, 0.03 × 3.", "Both edges of the gap belong to the majority spin. The least direct gap within one spin lies at M. r²SCAN puts the filled 5f levels of plutonium too high and the empty ones too low, so the real gap may be much wider than r²SCAN's, as it was by 1.5 to 2 eV in our tests of three dioxides.", "Its bands and formation energy have no values with spin–orbit coupling, since the further runs for that didn't find the crystal's gap again, even without the coupling. In r²SCAN+U+rVV10 their gaps are 0.95 eV with it and 1.15 eV without it, on their own k-mesh."]}, "run_times": {"relaxation_and_ground_state": ["The learned potential PET-OMat, first guess at the structure, which DFT may not use (9 atoms): 11 s on 4 vCPUs (AMD EPYC).", "r²SCAN+U+rVV10 single point, 4 runs (9 atoms, spin-polarised): from 36 s (4×4×4 k-mesh, light settings) to 1.7 min (150 k-points) on 4 vCPUs (Intel Xeon), summing to 4.2 min.", "r²SCAN+U+rVV10 single point, 14 runs (spin-polarised): from 17 s (18 atoms, 32 k-points, light settings) to 5.7 min (18 atoms, 72 k-points) on 16 vCPUs (Intel Xeon), summing to 23 min.", "r²SCAN+U+rVV10 relaxation, 4 runs (spin-polarised): from 2.2 min (9 atoms, 81 k-points, 7 steps) to 8.5 min (18 atoms, 72 k-points, 6 steps) on 16 vCPUs, summing to 22 min.", "r²SCAN+U+rVV10 single point with band energies, 2 runs (9 atoms, 144 k-points, spin-polarised): 2.2 min (bands at 30 k-points) and 2.2 min (bands at 77 k-points) on 16 vCPUs (Intel Xeon).", "r²SCAN+U+rVV10 single point with band energies (9 atoms, 3×3×3 k-mesh, bands at 15 k-points, spin-polarised): 90 s on 4 vCPUs (Intel Xeon).", "r²SCAN+U+rVV10+SOC single point with band energies, 2 runs (9 atoms, 3×3×3 k-mesh): 2.2 min (bands at 15 k-points) and 11 min (with a search for the band edges over many further k-points) on 16 vCPUs (Intel Xeon).", "Together these used 17 vCPU-hours."]}}